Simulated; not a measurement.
{"formula": "ThNi2Al3", "space_group": "P6/mmm", "property": "optical response and colour of a metal", "method": {"name": "r²SCAN", "program": "dft", "known_error": "In our tests on 21 metals, its reflectance near 633 nm missed the measured one by 4 percentage points in the median, but by 19 to 28 in copper, TiN and AuAl₂, and in an earlier test by 38 in VN."}, "notes": ["The spectrum is that of independent particles, without local fields or spin–orbit coupling. The free electrons' damping isn't calculated, but taken as 0.1 eV. The transitions between bands are smeared by 0.1 eV, and their lifetimes, which would smooth peaks and dips, are left out.", "A reflectance is a flat surface's at normal incidence, and the colour is that of its mirror reflection in daylight. They and ε are means over polarisations. The film is free-standing and has that mean ε, and the sunlight is AM1.5G. The sphere is far smaller than the wavelength, and a value for a range is a mean over photon energy. The dip is the lowest clear local minimum from 390 to 750 nm, and its place is only rough.", "The lowest plasmon is taken as the first energy at which ε₁ rises through zero with an ε₂ under 2, or under 5 if that zero is sharp. The strongest peak of energy loss can lie far higher. Over 8 eV ε₁ often grazes zero, so the plasmon can be many eV wide, and another zero could have counted. Its energy hasn't been tested against measurement."], "structure": {"cell": {"a": 5.294, "c": 4.048}, "sites": [["Th", "1a", 0, 0, 0], ["Ni", "2c", "1/3", "2/3", 0], ["Al", "3g", 0.5, 0, 0.5]], "relaxed_in": "r²SCAN", "starting_structure": "a calculated one from the Materials Project"}, "values": {"unscreened_plasma_energy_of_free_electrons_eV": 4.85, "least_unscreened_plasma_energy_over_polarisations_eV": 4.45, "polarisation_of_plasmon_and_onset": "across c", "lowest_plasmon_eV": 15.29, "interband_onset_eV": null, "reflectance_percent": {"450 nm": 44, "550 nm": 53, "633 nm": 57, "650 nm": 56}, "permittivity_at_633_nm": {"ε1": 0.35, "ε2": 24}, "dip_in_reflectance": {"wavelength_nm": 700, "reflectance_percent": 53}, "interband_ε2": {"0.5 eV": 26, "0.75 eV": 21, "1 eV": 23, "1.25 eV": 23, "1.5 eV": 24, "2 eV": 23, "3 eV": 13, "5 eV": 12}, "colour_CIELAB": {"L*": 78, "a*": 1, "b*": 9, "C*": 9}, "sunlight_absorbed_by_an_opaque_piece_percent": 43, "daylight_through_a_10_nm_film_percent": 25, "width_of_hyperbolic_range_eV": 0.0, "absorption_of_a_small_sphere_in_water_um2_per_um3": {"400 to 700 nm": 16, "700 to 1350 nm": 5.7}, "mean_interband_ε2_from_800_to_2500_nm": 23}, "ground_state": {"method": "r²SCAN", "program": "dft", "energy_above_hull_meV_per_atom": 0, "magnetic_order": "none"}, "notes_on_the_results": {"notes": ["The free electrons' plasma energy is 4.85 eV (5.0 across c and 4.5 along c). The plasmon is given for light polarised across c, where the crystal conducts best. That polarisation's ε₁ first rises through zero at 2.41 eV, but with an ε₂ of 13 that is too damped to count as a plasmon. The lowest zero that is sharp, or has little loss, is the plasmon at 15.29 eV.", "For light polarised across c, the ε₂ of the transitions between bands is already over 1 at 0.3 eV, the lowest energy that is looked at, so no onset is given. A clear window, in which it stays under 1 just above the plasmon, is looked for only where the plasmon lies under 5 eV.", "At 633 nm, by axis, ε is −2.5 + 20i across c and 6.1 + 32i along c. Depending on the polarisation, it reflects 56% across c and 58% along c, a contrast of 2 points.", "The absorption of a small sphere of it in water has no strong, clear peak between 0.5 and 5 eV, but rises to 44 μm² per μm³ by 5 eV. The sphere's plasmon needs ε₁ near −3.5 and a small ε₂.", "From 0.81 eV to 2.04 eV, ε₁ is negative for one polarisation and positive for another, and that is the widest of several such stretches. But to count as hyperbolic it has to be larger in size than ε₂ in both, and no such range is 0.05 eV wide. Within that stretch it comes nearest at 0.98 eV, where ε is −11 + 28i across c and 7.7 + 21i along c."]}, "run_times": {"this_property": ["r²SCAN single point with independent-particle optics (6 atoms, 704 k-points, 52 empty bands): 5.6 min on 4 vCPUs (AMD EPYC)."]}}